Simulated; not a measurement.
{"material": "LaPt₂ on GaN(10-10)", "family": "contacts to nitride semiconductors", "design": {"semiconductor": "GaN", "face": "(10-10)", "contact": "LaPt2"}, "name": "LaPt₂ on GaN(10-10)", "semiconductor": "GaN", "semiconductor_face": "(10-10)", "contact": "LaPt2", "contact_structure": "relaxed from COD 1523578", "contact_space_group": "Fd-3m", "spin": "none, so any magnetic order is left out", "terminating_element": null, "segregated_element": null, "method": "Periodic cells of alternating semiconductor and contact, each with two interfaces and its own orientation of the contact, which takes the strain. The learned potential PET-MAD chose each cell's endings and arrangement. Our DFT code then relaxed all but the semiconductor's middle in r²SCAN (PAW, 480 eV). A barrier joins r²SCAN's Fermi level to the bulk's HSE06 band edges through the electrostatic potential in that middle, with spin–orbit coupling in the valence edge. It and the interface energy are means of the cell's two interfaces. The interface energy is against the bulk semiconductor and the strained contact, whose strain energy is the learned potential's, at the chemical potentials given, which are in the middle of any range that is left free, and against the pure element for any added atoms. That with no reservoir has each cell at the potentials that favour it least, of those that the two crystals allow. A relaxation has settled once its forces are under 0.12 eV/Å and the next step promises under 0.03 eV, or once they are under 0.35 eV/Å and two steps have gained under 0.03 eV.", "check_against_measurements": {"summary": "This method failed its comparison with measurements on such contacts. Against published electron barriers of 13 contacts on GaN and AlN, it was 1.16 eV off (root mean square), though studies of n-type and p-type layers differ by more than that among themselves. Within one study, the difference between two contacts was 1.00 eV off, which is worse than the 0.42 eV of predicting none. AlGaN₂, BN, most compounds and interface energies are unchecked. That comparison came before the search was made to favour stoichiometric faces, and a rerun of most of its cases was still worse than predicting none. The calculated gaps of GaN and AlN are 3.15 and 5.61 eV, against a measured 3.43 (Liu et al., MRS Proceedings) and 6.02 (Physical Review B 82, 075208, 2010). So these values are this method's, and aren't known to be a real contact's.", "properties": {}}, "notes": ["with one cell, the barrier is that of the arrangement found, and another search could give a different one", "every interface is clean and at 0 K; the search lets the outer 3 to 4 Å of each crystal mix, which for a reactive metal can take up most or all of the contact, as that may be only 11 Å thick", "the search is short and can miss the lowest arrangement, and the barriers have no image lowering or band bending", "the k-mesh is shifted to leave out the zone's centre, so states at a band's very edge aren't sampled; a negative barrier means that the Fermi level lies in the band, and its size is rough", "VASP supplied the band edges' small steps from the k-mesh to the true extrema, and the spin–orbit shift", "in choosing the cells, any more or less N than a stoichiometric face has was priced at whichever end of the semiconductor's range of chemical potentials favours it least"], "electron_barrier_eV": 1.39, "hole_barrier_eV": 1.76, "hse06_band_gap_eV": 3.15, "interface_energy_J_per_m2": 0.77, "interface_energy_with_no_reservoir_J_per_m2": 1.44, "values_are": "means over the cells", "cells_without_a_result": 0, "barrier_standard_error_eV": 0.27, "barrier_standard_error_is": "from the 0.27 eV by which such a contact's cells usually scatter", "chemical_potentials_against_the_elements_eV": {"Ga": -0.65, "N": -0.65, "La": -1.74, "Pt": -0.87}, "cells": [{"contact_face": "(111)", "contact_strains_percent": [-0.1, -6.1], "area_angstrom2": 49.7, "formula": "Ga46La15N47Pt26", "electron_barrier_eV": 1.39, "hole_barrier_eV": 1.76, "interface_energy_J_per_m2": 0.77, "rough_electron_barriers_at_the_semiconductors_upper_and_lower_faces_from_the_field_in_its_middle_eV": [1.51, 1.26], "k_mesh": [6, 4, 1], "largest_force_eV_per_angstrom": 0.108, "relaxation_settled": true, "thickest_mixed_layer_angstrom": 0.0, "contact_atoms": 41, "contact_atoms_over_3.6_angstrom_from_the_semiconductors": 30, "structure_from_the_learned_potential": {"lattice_angstrom": [[0.0, 5.194, 0.0], [-9.565, 0.0, 0.0], [0.739, -2.616, 39.027]], "species": ["Pt", "Pt", "Pt", "Pt", "Pt", "Pt", "La", "La", "Pt", "La", "Pt", "La", "N", "Ga", "Ga", "N", "N", "Ga", "Ga", "Ga", "N", "N", "Ga", "N", "Ga", "N", "N", "Ga", "N", "N", "N", "Ga", "Ga", "Ga", "Ga", "N", "Ga", "N", "Ga", "N", "Ga", "N", "Ga", "N", "Ga", "N", "Ga", "N", "Ga", "N", "Ga", "N", "Ga", "N", "Ga", "N", "Ga", "N", "Ga", "N", "Ga", "N", "Ga", "N", "Ga", "N", "Ga", "N", "Ga", "N", "Ga", "N", "Ga", "N", "Ga", "N", "Ga", "N", "Ga", "N", "Ga", "N", "Ga", "Ga", "N", "N", "Ga", "N", "Ga", "N", "N", "N", "Ga", "Ga", "N", "Ga", "Ga", "Ga", "N", "N", "N", "Ga", "N", "Ga", "N", "La", "La", "Pt", "Pt", "La", "Pt", "Pt", "Pt", "Pt", "Pt", "Pt", "La", "La", "Pt", "Pt", "La", "La", "Pt", "Pt", "Pt", "Pt", "Pt", "Pt", "La", "La", "Pt", "Pt", "La", "La"], "cartesian_positions_angstrom": [[-1.295, 1.544, -15.186], [-5.989, 1.556, -15.208], [-5.999, 4.18, -15.181], [-1.294, 4.184, -15.15], [-3.667, 2.87, -15.018], [-8.369, 0.275, -14.569], [-3.973, 0.278, -13.295], [-7.042, 2.83, -12.817], [-0.848, 0.282, -12.705], [-1.561, 2.863, -12.315], [-4.69, 3.011, -11.17], [-8.075, 0.17, -10.639], [-8.023, 2.891, -10.419], [-1.602, 5.226, -10.186], [-4.774, 0.293, -10.253], [-1.586, 3.288, -10.005], [-3.168, 0.649, -9.206], [0.007, 2.6, -9.175], [-6.403, 2.604, -9.278], [-3.127, 2.585, -9.161], [-0.118, 0.67, -9.102], [-6.291, 0.671, -9.138], [-3.189, 5.194, -7.357], [-6.38, 3.243, -7.426], [-0.013, 5.194, -7.319], [-9.544, 3.243, -7.349], [-3.211, 3.239, -7.356], [-6.365, 5.198, -7.355], [-7.962, 0.64, -6.438], [-1.61, 0.64, -6.416], [-4.778, 0.636, -6.429], [-1.587, 2.594, -6.433], [-4.802, 2.589, -6.45], [-7.959, 2.595, -6.443], [-4.781, -0.0, -4.592], [-4.788, 3.236, -4.613], [-1.598, 0.001, -4.584], [-1.595, 3.239, -4.602], [-7.968, 0.002, -4.595], [-7.965, 3.238, -4.608], [-6.377, 2.599, -3.682], [-6.377, 0.642, -3.682], [-3.188, 2.599, -3.682], [-3.188, 0.642, -3.682], [0.0, 2.599, -3.682], [0.0, 0.642, -3.682], [-3.188, 0.002, -1.841], [-3.188, 3.239, -1.841], [0.0, 0.002, -1.841], [0.0, 3.239, -1.841], [-6.377, 0.002, -1.841], [-6.377, 3.239, -1.841], [-4.783, 2.599, -0.92], [-4.783, 0.642, -0.92], [-1.594, 2.599, -0.92], [-1.594, 0.642, -0.92], [-7.971, 2.599, -0.92], [-7.971, 0.642, -0.92], [-1.594, 0.002, 0.92], [-1.594, 3.239, 0.92], [-7.971, 0.002, 0.92], [-7.971, 3.239, 0.92], [-4.783, 0.002, 0.92], [-4.783, 3.239, 0.92], [-3.188, 2.599, 1.841], [-3.188, 0.642, 1.841], [0.0, 2.599, 1.841], [0.0, 0.642, 1.841], [-6.377, 2.599, 1.841], [-6.377, 0.642, 1.841], [0.0, 0.002, 3.682], [0.0, 3.239, 3.682], [-6.377, 0.002, 3.682], [-6.377, 3.239, 3.682], [-3.188, 0.002, 3.682], [-3.188, 3.239, 3.682], [-1.602, 2.598, 4.583], [-1.601, 0.645, 4.59], [-7.963, 2.598, 4.585], [-7.968, 0.645, 4.59], [-4.781, 2.606, 4.63], [-4.78, 0.642, 4.612], [-1.616, 5.197, 6.424], [-7.961, 5.199, 6.426], [-1.621, 3.244, 6.404], [-7.947, 3.245, 6.408], [-4.771, 5.202, 6.453], [-4.775, 3.241, 6.5], [-0.003, 2.607, 7.259], [-0.013, 0.658, 7.291], [-6.362, 0.653, 7.357], [-3.193, 0.648, 7.4], [-6.393, 2.611, 7.414], [-3.162, 2.609, 7.424], [-0.006, 3.294, 9.033], [-0.026, 5.217, 9.12], [-6.387, 5.199, 9.17], [-3.149, 5.203, 9.237], [-3.021, 3.256, 9.264], [-6.508, 3.259, 9.261], [-7.999, 0.686, 9.978], [-8.14, 2.616, 10.104], [-1.565, 0.664, 10.141], [-1.403, 2.622, 10.149], [-4.794, 0.392, 10.26], [-4.744, 2.839, 10.786], [-7.748, 0.106, 12.179], [-9.542, 2.903, 12.356], [-4.819, 0.225, 12.386], [-1.784, 0.272, 12.466], [-1.602, 2.833, 14.55], [-3.92, 1.538, 14.591], [-3.925, 4.136, 14.6], [-8.824, 1.51, 14.642], [-8.825, 4.112, 14.8], [-6.3, 0.245, 14.734], [-6.346, 2.838, 15.891], [-1.618, 0.258, 16.192], [-3.14, 2.847, 16.953], [-7.896, 0.285, 16.991], [-4.756, 0.244, 17.537], [-9.462, 2.857, 17.55], [-2.315, 1.534, 19.26], [-7.078, 4.156, 19.272], [-4.699, 2.856, 19.285], [-9.476, 0.26, 19.259], [-2.287, 4.134, 19.277], [-7.078, 1.56, 19.278], [-4.746, 0.259, 20.954], [-9.349, 2.856, 20.991], [-1.427, 0.265, 21.572], [-6.373, 2.852, 21.629], [-2.941, 2.85, 22.181], [-7.787, 0.257, 22.708]]}, "structure_relaxed_in_r2scan": {"lattice_angstrom": [[0.0, 5.194, 0.0], [-9.565, 0.0, 0.0], [0.774, -2.619, 39.04]], "species": ["Pt", "Pt", "Pt", "Pt", "Pt", "Pt", "La", "La", "Pt", "La", "Pt", "La", "N", "Ga", "Ga", "N", "N", "Ga", "Ga", "Ga", "N", "N", "Ga", "N", "Ga", "N", "N", "Ga", "N", "N", "N", "Ga", "Ga", "Ga", "Ga", "N", "Ga", "N", "Ga", "N", "Ga", "N", "Ga", "N", "Ga", "N", "Ga", "N", "Ga", "N", "Ga", "N", "Ga", "N", "Ga", "N", "Ga", "N", "Ga", "N", "Ga", "N", "Ga", "N", "Ga", "N", "Ga", "N", "Ga", "N", "Ga", "N", "Ga", "N", "Ga", "N", "Ga", "N", "Ga", "N", "Ga", "N", "Ga", "Ga", "N", "N", "Ga", "N", "Ga", "N", "N", "N", "Ga", "Ga", "N", "Ga", "Ga", "Ga", "N", "N", "N", "Ga", "N", "Ga", "N", "La", "La", "Pt", "Pt", "La", "Pt", "Pt", "Pt", "Pt", "Pt", "Pt", "La", "La", "Pt", "Pt", "La", "La", "Pt", "Pt", "Pt", "Pt", "Pt", "Pt", "La", "La", "Pt", "Pt", "La", "La"], "cartesian_positions_angstrom": [[-1.374, 1.559, -15.17], [-6.097, 1.567, -15.24], [-6.097, 4.184, -15.212], [-1.382, 4.187, -15.136], [-3.759, 2.874, -15.049], [-8.486, 0.283, -14.695], [-4.081, 0.295, -13.347], [-7.295, 2.834, -12.862], [-0.777, 0.306, -12.715], [-1.869, 2.864, -12.283], [-4.753, 3.004, -11.222], [-7.986, 0.173, -10.606], [-7.965, 2.911, -10.378], [-1.564, 5.242, -10.206], [-4.731, 0.315, -10.29], [-1.573, 3.287, -10.012], [-3.133, 0.657, -9.2], [0.018, 2.597, -9.19], [-6.373, 2.599, -9.244], [-3.145, 2.593, -9.18], [-0.068, 0.663, -9.107], [-6.246, 0.682, -9.114], [-3.177, 5.198, -7.368], [-6.366, 3.25, -7.404], [0.003, 5.194, -7.325], [-9.535, 3.242, -7.351], [-3.204, 3.242, -7.363], [-6.343, 5.204, -7.34], [-7.951, 0.643, -6.43], [-1.596, 0.64, -6.419], [-4.756, 0.642, -6.419], [-1.582, 2.592, -6.448], [-4.785, 2.591, -6.443], [-7.954, 2.594, -6.442], [-4.778, 0.0, -4.591], [-4.786, 3.238, -4.606], [-1.598, 0.002, -4.591], [-1.595, 3.239, -4.609], [-7.968, 0.002, -4.595], [-7.965, 3.24, -4.605], [-6.377, 2.599, -3.682], [-6.377, 0.642, -3.682], [-3.188, 2.599, -3.682], [-3.188, 0.642, -3.682], [0.0, 2.599, -3.682], [0.0, 0.642, -3.682], [-3.188, 0.002, -1.841], [-3.188, 3.239, -1.841], [0.0, 0.002, -1.841], [0.0, 3.239, -1.841], [-6.377, 0.002, -1.841], [-6.377, 3.239, -1.841], [-4.783, 2.599, -0.92], [-4.783, 0.642, -0.92], [-1.594, 2.599, -0.92], [-1.594, 0.642, -0.92], [-7.971, 2.599, -0.92], [-7.971, 0.642, -0.92], [-1.594, 0.002, 0.92], [-1.594, 3.239, 0.92], [-7.971, 0.002, 0.92], [-7.971, 3.239, 0.92], [-4.783, 0.002, 0.92], [-4.783, 3.239, 0.92], [-3.188, 2.599, 1.841], [-3.188, 0.642, 1.841], [0.0, 2.599, 1.841], [0.0, 0.642, 1.841], [-6.377, 2.599, 1.841], [-6.377, 0.642, 1.841], [0.0, 0.002, 3.682], [0.0, 3.239, 3.682], [-6.377, 0.002, 3.682], [-6.377, 3.239, 3.682], [-3.188, 0.002, 3.682], [-3.188, 3.239, 3.682], [-1.602, 2.595, 4.584], [-1.6, 0.642, 4.591], [-7.964, 2.596, 4.584], [-7.968, 0.643, 4.59], [-4.781, 2.603, 4.627], [-4.779, 0.642, 4.609], [-1.613, 5.19, 6.426], [-7.967, 5.192, 6.425], [-1.621, 3.24, 6.405], [-7.951, 3.241, 6.406], [-4.772, 5.196, 6.449], [-4.776, 3.237, 6.494], [-0.004, 2.597, 7.262], [-0.014, 0.65, 7.299], [-6.364, 0.648, 7.347], [-3.193, 0.643, 7.395], [-6.395, 2.602, 7.402], [-3.164, 2.602, 7.417], [-0.004, 3.277, 9.034], [-0.025, 5.205, 9.132], [-6.393, 5.191, 9.16], [-3.155, 5.199, 9.233], [-3.03, 3.246, 9.261], [-6.5, 3.247, 9.24], [-7.996, 0.677, 9.987], [-8.134, 2.624, 10.133], [-1.575, 0.649, 10.158], [-1.401, 2.622, 10.169], [-4.802, 0.406, 10.256], [-4.758, 2.842, 10.782], [-7.705, 0.143, 12.187], [-9.518, 2.888, 12.382], [-4.747, 0.245, 12.381], [-1.769, 0.258, 12.457], [-1.587, 2.841, 14.537], [-3.913, 1.533, 14.644], [-3.926, 4.133, 14.618], [-8.791, 1.523, 14.686], [-8.786, 4.117, 14.788], [-6.292, 0.244, 14.758], [-6.314, 2.841, 16.007], [-1.581, 0.26, 16.174], [-3.09, 2.86, 16.959], [-7.906, 0.279, 17.005], [-4.712, 0.258, 17.561], [-9.473, 2.861, 17.583], [-2.309, 1.552, 19.283], [-7.096, 4.16, 19.288], [-4.702, 2.867, 19.298], [-9.478, 0.265, 19.307], [-2.294, 4.153, 19.287], [-7.088, 1.562, 19.278], [-4.764, 0.259, 20.957], [-9.397, 2.862, 21.015], [-1.502, 0.266, 21.604], [-6.408, 2.846, 21.622], [-2.976, 2.852, 22.196], [-7.844, 0.266, 22.61]]}}], "notes_on_the_results": {"notes": ["the search could add or remove atoms at the chemical potentials given, as if from a reservoir, and the interface energy includes what that gained; had the two crystals been their only source, with pure elements left over, the same cells would give 1.44 J/m², or less if those elements reacted in turn"]}, "run_times": ["structure search with the learned potential PET-MAD (134 atoms): 812 s on 16 vCPUs (AMD EPYC).", "r²SCAN relaxation in our DFT code (134 atoms): 265 s on 16 vCPUs (Intel Xeon).", "r²SCAN single point in our DFT code (134 atoms): 988 s on 16 vCPUs (AMD EPYC)."]}